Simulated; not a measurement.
{"material": "amorphous H₄₃Si₃₀N₁₇O₁₀ at 2.040 g/cm³", "nominal_atomic_percent": {"H": 43.0, "N": 17.0, "O": 10.0, "Si": 30.0}, "how_its_cells_were_made": "Learned potentials (NEPs) cooled 6 melts of about 142 atoms (starting temperature 3100 to 3500 K) at 6.7 to 7.7 K/ps, at the stated density. Of several coolings of each, the amorphous one of lowest energy was annealed by the learned potential PET-MAD. The amorphous ones were 6 from the NEP fitted to PBEsol. VASP, in r²SCAN+rVV10 without spin, then relaxed each glass's atoms at 0 K. Springs hindered gas molecules from forming while it was hot, and O from bonding to C or H. The density is an input. So fast a quench leaves far more dangling bonds than a real film has, and the composition may really crystallise or unmix.", "remarks": ["Some of these results are doubtful; see the notes after them."], "cell": "Number 3 of 5. One cell's values scatter about the glass's.", "atoms_in_the_cell": {"H": 62, "N": 24, "O": 15, "Si": 43}, "structure": {"method": "A learned potential's quench, last relaxed in r²SCAN+rVV10 by our DFT code.", "cubic_cell_side_angstrom": 11.454, "positions_angstrom": {"H": [[5.8, 7.83, 9.54], [7.58, 5.71, 8.98], [6.69, 3.8, 9.08], [4.97, 0.2, 7.47], [5.02, 11.37, 0.77], [10.64, 1.7, 9.73], [9.38, 3.77, 1.92], [1.66, 1.32, 4.03], [3.89, 7.68, 11.07], [0.27, 2.56, 5.54], [10.71, 8.67, 0.65], [5.93, 1.96, 10.65], [3.82, 8.27, 8.29], [10.48, 2.3, 3.49], [7.21, 9.55, 9.98], [3.39, 9.45, 1.2], [3.6, 7.04, 1.79], [4.4, 3.95, 0.98], [7.28, 2.14, 7.31], [6.03, 7.94, 3.72], [0.29, 3.96, 2.83], [5.86, 5.52, 5.36], [3.34, 2.24, 5.57], [3.75, 11.08, 9.36], [10.16, 0.88, 1.43], [3.92, 0.2, 5.14], [2.79, 7.02, 9.52], [2.27, 10.37, 3.98], [7.15, 0.0, 11.31], [8.37, 5.9, 3.04], [9.14, 2.19, 0.1], [7.35, 4.82, 7.12], [9.08, 9.57, 0.0], [3.75, 1.58, 9.24], [3.09, 8.18, 3.81], [4.38, 5.39, 3.37], [8.85, 0.77, 2.81], [2.9, 6.11, 7.74], [0.51, 11.19, 2.69], [2.78, 0.01, 11.04], [1.87, 0.56, 6.67], [10.0, 10.06, 2.53], [7.84, 3.08, 3.32], [4.78, 9.87, 10.77], [9.33, 2.51, 5.61], [9.84, 10.89, 9.82], [3.81, 9.3, 5.47], [6.8, 3.3, 5.28], [2.71, 9.92, 7.63], [8.2, 5.07, 4.9], [2.0, 4.27, 0.91], [7.28, 11.39, 7.41], [6.94, 6.13, 1.9], [5.46, 5.77, 8.28], [5.03, 7.5, 5.61], [6.78, 3.2, 1.16], [7.79, 1.18, 9.33], [9.56, 4.86, 6.77], [5.49, 3.58, 3.16], [11.08, 3.14, 8.12], [5.53, 1.35, 5.74], [3.12, 5.77, 0.07]], "N": [[0.51, 7.85, 8.58], [10.57, 5.68, 4.42], [1.87, 5.92, 3.32], [0.37, 9.87, 6.59], [9.44, 8.14, 4.2], [7.57, 7.31, 6.2], [10.33, 7.35, 6.77], [1.09, 1.96, 1.56], [9.01, 9.84, 6.29], [5.81, 8.37, 1.2], [4.17, 4.08, 9.82], [0.63, 5.14, 6.76], [3.06, 4.81, 5.57], [4.8, 10.23, 3.13], [0.93, 11.25, 9.05], [4.97, 3.37, 7.22], [11.1, 3.99, 11.4], [10.04, 5.98, 9.56], [6.29, 1.1, 2.72], [7.9, 7.2, 11.07], [2.32, 3.23, 7.84], [7.5, 9.98, 2.88], [10.82, 6.39, 2.06], [0.73, 6.77, 11.13]], "O": [[1.04, 4.9, 9.36], [5.62, 5.89, 11.28], [10.29, 0.44, 7.54], [8.43, 4.54, 11.13], [1.89, 2.6, 10.5], [6.37, 9.69, 5.72], [7.68, 0.38, 4.96], [3.53, 1.06, 2.38], [2.84, 3.39, 3.22], [9.25, 8.48, 9.1], [1.66, 7.46, 6.02], [0.38, 11.1, 0.14], [10.59, 0.31, 5.02], [1.34, 8.23, 1.94], [1.91, 9.17, 10.52]], "Si": [[6.59, 2.8, 2.57], [7.54, 10.73, 6.13], [0.51, 8.21, 6.89], [10.52, 1.96, 4.92], [0.81, 4.0, 8.01], [3.68, 10.36, 4.46], [1.15, 3.21, 0.38], [4.91, 0.23, 2.21], [7.61, 0.17, 3.32], [7.24, 5.62, 5.87], [0.11, 7.57, 1.08], [10.41, 10.81, 6.32], [9.49, 3.58, 0.47], [8.35, 8.76, 10.48], [3.05, 2.84, 9.39], [6.08, 8.2, 6.37], [6.59, 6.9, 0.71], [2.26, 1.93, 2.84], [3.1, 4.85, 3.85], [0.25, 5.39, 3.16], [0.12, 0.51, 1.5], [2.51, 7.41, 2.71], [3.4, 3.37, 6.5], [8.96, 8.99, 2.69], [9.02, 8.19, 5.82], [10.74, 0.37, 9.12], [6.2, 2.5, 6.37], [4.4, 8.86, 0.32], [1.57, 7.69, 9.93], [10.61, 5.62, 6.08], [9.56, 6.72, 3.23], [5.11, 10.97, 8.79], [4.3, 4.93, 11.32], [1.59, 10.77, 10.56], [2.14, 5.93, 6.49], [5.39, 4.32, 8.61], [5.25, 8.67, 8.46], [10.32, 7.38, 8.62], [1.56, 10.82, 7.49], [11.41, 5.39, 10.45], [8.42, 5.83, 10.16], [6.62, 0.74, 10.15], [6.04, 9.08, 2.79]]}}, "density": {"method": "It's an input.", "g_per_cm3": 2.04}, "pressure": {"method": "The static pressure at that density, in r²SCAN+rVV10 by our DFT code.", "known_error": "It was within 1.5 GPa of VASP's in 19 films. It depends on the quench, and isn't a prediction of a deposited film's stress.", "gpa": 3.0}, "thermal_conductivity": {"method": "Calculated by the harmonic theory of Allen and Feldman, in r²SCAN+rVV10 without spin, by our plane-wave PAW DFT code. That relaxed the cell's atoms again at its volume, to 0.003 eV/Å, and found its force constants by perturbation theory, at 500 eV and the k-point (¼, ¼, ¼). They were interpolated to 4×4×4 wavevectors, with the long-ranged forces of the Born charges. A mode's diffusivity sums its couplings to the others by the heat flux, and we gave that sum's delta function a Gaussian's standard deviation of 1.7 meV, which is four spacings of the lower half of the modes. The modes have Bose–Einstein statistics, and the structure is frozen at every temperature. Anharmonicity, the long free paths of sound waves, any electrons' heat and a film's interfaces are left out.", "known_error": "It failed its check, and can read far too low. For 17 films of silicon nitride, silicon and carbon at room temperature, it gave a median 0.7 of the measured value, and 0.4 to 1.0 for eight in ten. It told them apart no better than one constant does. Hydrogenated silicon came out at a third of the measured value, and a bulk diamond-like carbon at under a tenth. Three carbon films read 0.8 to 1.5 at room temperature, and 0.4 to 0.9 at 100 K.", "at_300_k_w_per_m_k": 0.533, "along_x_y_and_z_at_300_k_w_per_m_k": [0.511, 0.502, 0.584], "by_temperature_w_per_m_k": {"100 K": 0.271, "150 K": 0.361, "200 K": 0.429, "250 K": 0.485, "300 K": 0.533, "400 K": 0.606, "500 K": 0.655, "600 K": 0.689}}, "dielectric_response": {"method": "Perturbation theory in r²SCAN+rVV10 by our DFT code, on a shifted 2×2×2 mesh, with the ions' part from the harmonic modes at Γ. One soft mode can dominate that part in a cell.", "known_error": "These weren't checked against measurements, and defect levels in a quenched cell's gap can inflate them. In 16 cells the electronic constant was a median 7% above that of a method in VASP, and the static one 11%.", "electronic_dielectric_constant": 3.32, "static_dielectric_constant": 5.37, "mean_born_charges_e": {"H": -0.42, "N": -2.29, "O": -1.9, "Si": 2.54}}, "notes_on_the_results": {"remarks": ["At this density 1 of the 6 melts ended with a large hole, or with no network that runs through the cell in all three directions, and is left out.", "The cells together hold free molecules, which a real film might lose: 1 H4Si."]}, "run_times": ["r²SCAN+rVV10 relaxation, perturbation theory with a field and Allen–Feldman sums in our DFT code (144 atoms): 1,535 s on 16 vCPUs (AMD EPYC)."]}